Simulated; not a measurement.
{"formula": "WNi2Rh6", "space_group": "C2/m", "property": "relaxed structure and formation energy", "method": {"name": "r²SCAN", "program": "dft", "known_error": "On magnetic metals in our tests, it missed measured formation enthalpies by 0.08 eV per atom and volumes by 2% on average. Its competing phases and elements may have used any of our builds. Put on one zero, their energies agreed within 0.13 meV per atom in nine of ten, but about one magnetic run in fifty ended in another state."}, "notes": ["A learned potential took the relaxation's first steps, and DFT finished it. No distortion of lower symmetry was looked for, except any that an order of spins or orbitals brings, so the crystal may be unstable against one.", "The values with spin–orbit coupling rest on a further run, with no atom moved and the spins started along c. All the others leave it out.", "The hull is built from a list of measured and predicted phases of these elements, in the same method. Most of those were relaxed by a learned potential and then loosely by DFT, which in a few left the potential's cell as it was.", "In our tests the cohesive energies of 22 transition metals missed by 0.4 eV per atom on average, and a compound carries its elements' errors in proportion.", "The states at the Fermi level are averaged over about 0.1 eV.", "A label such as Rh1 counts that element's sites, in the structure's order.", "The formation energy is relative to bcc W, ferromagnetic fcc Ni and fcc Rh.", "Our list of phases has no other structure of this formula, so none was compared."], "caution": "Some of these results are doubtful; see the notes after them.", "structure": {"cell": {"a": 8.348, "b": 3.774, "c": 7.936, "beta": 107.37}, "sites": [["W", "2a", 0, 0, 0], ["Ni", "4i", 0.3337, 0, 0.7795], ["Rh", "4i", 0.0047, 0, 0.3277], ["Rh", "4i", 0.336, 0, 0.1123], ["Rh", "4i", 0.335, 0, 0.448]], "relaxed_in": "r²SCAN", "before_relaxation": {"source": "a calculated one from the Alexandria database", "space_group": "C2/m", "cell": {"a": 8.458, "b": 3.812, "c": 8.033, "beta": 107.55}, "sites": [["W", "2a", 0, 0, 0], ["Ni", "4i", 0.3345, 0, 0.7807], ["Rh", "4i", 0.0044, 0, 0.3276], ["Rh", "4i", 0.3354, 0, 0.1123], ["Rh", "4i", 0.3347, 0, 0.4475]]}}, "values": {"formation_energy_eV_per_atom": -0.091, "energy_above_hull_meV_per_atom": 49, "cohesive_energy_eV_per_atom": 5.64, "band_gap_eV": 0.0, "states_at_fermi_level_per_eV_per_atom": 1.01, "unenhanced_sommerfeld_coefficient_mJ_per_K2_per_mol_of_atoms": 2.39, "density_g_per_cm3": 12.79, "volume_Å3_per_atom": 13.26, "magnetic_order": "ferromagnetic", "kind_of_order_is_decided_in_this_method": false, "net_moment_μB_per_formula_unit": 1.37, "formation_energy_with_spin_orbit_eV_per_atom": -0.087, "band_gap_with_spin_orbit_eV": 0.0, "states_at_fermi_level_with_spin_orbit_per_eV_per_atom": 1.01, "dimensions_of_bonding": 3, "is_polar": false, "nearest_neighbours_Å": {"W–Rh": 2.59, "Ni–Rh": 2.61, "Rh–Rh": 2.63}, "neighbours": {"W": "8 Rh (2 at 2.59, 4 at 2.64 and 2 at 2.68 Å) and 4 Ni at 2.66 Å [cuboctahedron]", "Ni": "10 Rh at 2.61 to 2.70 Å and 2 W at 2.66 Å [cuboctahedron]", "Rh1": "1 W at 2.59 Å, 3 Ni (2 at 2.61 and 1 at 2.70 Å) and 8 Rh at 2.64 to 2.76 Å [cuboctahedron]", "Rh2": "4 Ni (2 at 2.63 and 2 at 2.65 Å), 3 W (2 at 2.64 and 1 at 2.68 Å) and 5 Rh (2 at 2.65, 1 at 2.67 and 2 at 2.70 Å) [cuboctahedron]", "Rh3": "9 Rh at 2.63 to 2.70 Å and 3 Ni (1 at 2.63 and 2 at 2.70 Å) [cuboctahedron]"}, "shortest_distances_of_other_pairs_Å": {"Ni–Ni": 3.76, "W–W": 3.77}, "lowest_mixture_of_other_formulas": [{"formula": "WRh5", "space_group": "Cmmm", "share_of_atoms": 0.444, "formation_energy_eV_per_atom": -0.202, "structure_is_from": "Alexandria"}, {"formula": "WRh8", "space_group": "I4/mmm", "share_of_atoms": 0.333, "formation_energy_eV_per_atom": -0.15, "structure_is_from": "Alexandria"}, {"formula": "Ni", "share_of_atoms": 0.222}], "energy_above_that_mixture_meV_per_atom": 49}, "notes_on_the_results": {"notes": ["The magnetic order is undecided, since the lowest states are too close to rank with confidence. DFT often gives a metal weak moments that the real one lacks, so this one's may not be real."]}, "run_times": {"relaxation_and_ground_state": ["The learned potential PET-OMat, first guess at the structure, which DFT may not use (9 atoms): 10 s on 4 vCPUs (AMD EPYC).", "r²SCAN single point, 2 runs (9 atoms): 12 s (72 k-points, spin-polarised) and 12 s (288 k-points, light settings) on 4 vCPUs (AMD EPYC).", "r²SCAN single point, 22 runs (spin-polarised): from 9 s (9 atoms, 300 k-points, light settings) to 62 s (18 atoms, 432 k-points) on 16 vCPUs, summing to 9.3 min.", "r²SCAN relaxation (9 atoms, 320 k-points, spin-polarised, 6 steps): 29 s on 16 vCPUs (AMD EPYC).", "r²SCAN single point, 10 runs (spin-polarised, light settings): from 82 s (18 atoms, 150 k-points) to 2.6 min (18 atoms, 144 k-points) on 16 vCPUs (AMD EPYC), summing to 19 min.", "r²SCAN single point with band energies (9 atoms, 864 k-points, bands at 546 k-points, spin-polarised): 51 s on 16 vCPUs (AMD EPYC).", "r²SCAN single point with density of states (9 atoms, 192 k-points, 1,536-point k-mesh for the density of states, spin-polarised): 16 s on 16 vCPUs (AMD EPYC).", "r²SCAN+SOC single point with density of states (9 atoms, 192 k-points, 1,536-point k-mesh for the density of states): 82 s on 16 vCPUs (AMD EPYC).", "Together these used 8.3 vCPU-hours."]}}